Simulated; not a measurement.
{"formula": "CaNb(PO4)2", "space_group": "C2/m", "property": "magnetic ground state among collinear orders", "method": {"name": "r²SCAN", "program": "dft", "known_error": "On insulators without a U in our tests, it told rightly whether a magnet has a net moment or is an antiferromagnet in 124 of 135, missed measured ordered moments by 0.4 μB on average, and gave an order to 9 of 22 that really have none. Its competing phases and elements may have used one too. Put on one zero, their energies agreed within 0.13 meV per atom in nine of ten, but about one magnetic run in fifty ended in another state."}, "notes": ["The moments are spins alone, and a site's is that within a sphere whose radius is about 0.4 of its atom's shortest bond. That holds only a third to three quarters of a 4d or 5d ion's spin."], "caution": "Some of these results are doubtful; see the notes after them.", "structure": {"cell": {"a": 8.114, "b": 5.334, "c": 7.141, "beta": 91.82}, "sites": [["Ca", "2a", 0, 0, 0], ["Nb", "2c", 0, 0, 0.5], ["P", "4i", 0.3591, 0, 0.7352], ["O", "4i", 0.2369, 0, 0.563], ["O", "4i", 0.2766, 0, 0.9193], ["O", "8j", 0.0338, 0.26, 0.2833]], "relaxed_in": "r²SCAN", "starting_structure": "a calculated one from the Alexandria database"}, "values": {"magnetic_order": "antiferromagnetic", "kind_of_order_is_decided_in_this_method": true, "net_moment_μB_per_formula_unit": 0.0, "site_moments_μB": {"Nb": [0.46, -0.46]}, "list_of_orders": [{"order": "the ground state's order (spins opposed in half of the Nb–Nb pairs at 4.85 Å and all at 7.14 Å)", "energy_meV_per_magnetic_atom": -8.7}, {"order": "spins opposed in half of the Nb–Nb pairs at 4.85 Å and none at 7.14 Å", "energy_meV_per_magnetic_atom": -8.4}, {"order": "spins opposed in none of the Nb–Nb pairs at 4.85 Å and all at 7.14 Å", "energy_meV_per_magnetic_atom": -0.3}, {"order": "parallel spins", "energy_meV_per_magnetic_atom": 0}, {"order": "spins opposed in all of the Nb–Nb pairs at 4.85 Å and all at 7.14 Å", "energy_meV_per_magnetic_atom": 0.1}]}, "ground_state": {"method": "r²SCAN", "program": "dft", "energy_above_hull_meV_per_atom": 48}, "notes_on_the_results": {"notes": ["By their coarse meshes of k-points, the list's energies can be several meV off.", "Spins are opposed in half of the Nb–Nb pairs at 4.85 Å and in all at 5.33 Å. The spins form alternating (1 1 −1) layers, 3.8 Å apart.", "This is the lowest state found from seven collinear starts. The list's distances and energies, per Nb, are from rougher runs with fewer k-points, on the structure relaxed from parallel spins. With the full k-points, and relaxed only where that promised a gain, this state lies 8.7 meV per Nb below parallel spins. Relaxing this order promised next to no gain, so its structure is the one to which the parallel start relaxed. The list leaves out further states, from +0.4 up.", "Without a U, the gap in r²SCAN of a compound with moments on an open d shell can be several times too narrow."]}}